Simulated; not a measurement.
{"formula": "Mn6GaSnC2", "space_group": "P4/mmm", "property": "relaxed structure and formation energy", "method": {"name": "r²SCAN", "program": "dft", "known_error": "On magnetic metals in our tests, it missed measured formation enthalpies by 0.08 eV per atom and volumes by 2% on average. Its competing phases and elements may have used any of our builds. Put on one zero, their energies agreed within 0.13 meV per atom in nine of ten, but about one magnetic run in fifty ended in another state."}, "notes": ["A learned potential took the relaxation's first steps, and DFT finished it. No distortion of lower symmetry was looked for, except any that an order of spins or orbitals brings, so the crystal may be unstable against one.", "The values with spin–orbit coupling rest on a further run, with no atom moved and the spins started along c. All the others leave it out.", "The hull is built from a list of measured and predicted phases of these elements, in the same method. Most of those were relaxed by a learned potential and then loosely by DFT, which in a few left the potential's cell as it was.", "In our tests the cohesive energies of 22 transition metals missed by 0.4 eV per atom on average, and a compound carries its elements' errors in proportion.", "The states at the Fermi level are averaged over about 0.1 eV.", "A label such as Mn1 counts that element's sites, in the structure's order.", "Our list of phases has no other structure of this formula, so none was compared.", "r²SCAN puts grey tin, the reference for Sn, about 0.1 eV per atom too far below white tin, the metal (against the real difference in Mehl et al., arXiv:2010.07168). So a metal's formation energy can be about 0.1 eV too high for each Sn atom, as our fit to measured intermetallics also finds, with a wide scatter. That changes its energy above the hull only where elemental Sn is a competing phase.", "r²SCAN can give a metal moments that are too large, or that the real one lacks, and can choose the wrong order.", "r²SCAN's large moments on Mn made several metals' volumes over 5% too large in our tests."], "caution": "Some of these results are doubtful; see the notes after them.", "values": {"formation_energy_eV_per_atom": -0.132, "energy_above_hull_meV_per_atom": 0, "cohesive_energy_eV_per_atom": 4.2, "band_gap_eV": 0.0, "states_at_fermi_level_per_eV_per_atom": 0.43, "unenhanced_sommerfeld_coefficient_mJ_per_K2_per_mol_of_atoms": 1.01, "density_g_per_cm3": 6.74, "volume_Å3_per_atom": 13.35, "magnetic_order": "ferrimagnetic", "kind_of_order_is_decided_in_this_method": true, "net_moment_μB_per_formula_unit": 0.04, "formation_energy_with_spin_orbit_eV_per_atom": -0.132, "band_gap_with_spin_orbit_eV": 0.0, "states_at_fermi_level_with_spin_orbit_per_eV_per_atom": 0.44, "dimensions_of_bonding": 3, "is_polar": false, "nearest_neighbours_Å": {"Mn–C": 1.99, "Mn–Ga": 2.8, "Mn–Sn": 2.89}, "neighbours": {"Mn1": "2 C at 1.99 Å (180° apart), 8 Mn at 2.80 Å and 4 Ga at 2.89 Å", "Mn2": "2 C at 2.00 Å (180° apart), 4 Sn at 2.89 Å and 8 Mn at 2.91 Å", "Mn3": "2 C at 2.05 Å (176° apart), 8 Mn (2 at 2.80, 4 at 2.89 and 2 at 2.91 Å), 2 Ga at 2.80 Å and 2 Sn at 2.91 Å", "Ga": "12 Mn (8 at 2.80 and 4 at 2.89 Å) [cuboctahedron]", "Sn": "12 Mn (4 at 2.89 and 8 at 2.91 Å) [cuboctahedron]", "C": "6 Mn (1 at 1.99, 1 at 2.00 and 4 at 2.05 Å) [CMn₆ octahedron]"}, "shortest_distances_of_other_pairs_Å": {"Ga–Sn": 3.99}, "lowest_mixture_of_other_formulas": [{"formula": "Mn3GaC", "space_group": "Pm-3m", "share_of_atoms": 0.5, "formation_energy_eV_per_atom": -0.159, "structure_is_from": "the Materials Project"}, {"formula": "Mn3SnC", "space_group": "Pm-3m", "share_of_atoms": 0.5, "formation_energy_eV_per_atom": -0.094, "structure_is_from": "the Materials Project"}], "energy_above_that_mixture_meV_per_atom": -6}, "structure": {"cell": {"a": 4.09, "c": 7.98}, "sites": [["Mn", "1a", 0, 0, 0], ["Mn", "1b", 0, 0, 0.5], ["Mn", "4i", 0, 0.5, 0.2403], ["Ga", "1c", 0.5, 0.5, 0], ["Sn", "1d", 0.5, 0.5, 0.5], ["C", "2g", 0, 0, 0.249]], "relaxed_in": "r²SCAN", "before_relaxation": {"source": "a calculated one, made by putting other elements into a structure from the Materials Project or the Crystallography Open Database and relaxing it with the learned potential PET-OMat", "space_group": "P4/mmm", "cell": {"a": 3.851, "c": 7.703}, "sites": [["Mn", "1a", 0, 0, 0], ["Mn", "1b", 0, 0, 0.5], ["Mn", "4i", 0, 0.5, 0.2405], ["Ga", "1c", 0.5, 0.5, 0], ["Sn", "1d", 0.5, 0.5, 0.5], ["C", "2g", 0, 0, 0.2478]]}}, "notes_on_the_results": {"notes": ["The formation energy is relative to antiferromagnetic δ-Mn (lower in r²SCAN than its usual form), α-Ga, grey Sn and graphite.", "Its opposed Mn moments are equal, as in an antiferromagnet, and it counts as ferrimagnetic only because no symmetry relates their sites.", "In its magnetic order, a distortion shifts atoms by up to 0.08 Å, which is averaged out in the structure that is given."]}, "run_times": {"relaxation_and_ground_state": ["r²SCAN single point, 30 runs (spin-polarised): from 8 s (10 atoms, 72 k-points) to 72 s (10 atoms, 648 k-points) on 4 vCPUs, summing to 14 min.", "r²SCAN single point, 3 runs (20 atoms, spin-polarised): from 15 s (147 k-points, light settings) to 33 s (360 k-points) on 16 vCPUs (AMD EPYC), summing to 72 s.", "r²SCAN relaxation (10 atoms, 384 k-points, spin-polarised, 8 steps): 18 s on 16 vCPUs (AMD EPYC).", "r²SCAN relaxation, 4 runs (10 atoms, 294 k-points, spin-polarised): from 37 s (6 steps) to 60 s (5 steps) on 4 vCPUs (Intel Xeon), summing to 3.5 min.", "r²SCAN relaxation, 2 runs (20 atoms, 150 k-points, spin-polarised, 5 steps): 4 to 5 s each on one H100 GPU.", "r²SCAN single point with band energies (10 atoms, 720 k-points, bands at 292 k-points, spin-polarised): 15 s on 16 vCPUs (AMD EPYC).", "r²SCAN single point with density of states (10 atoms, 128 k-points, 1,024-point k-mesh for the density of states, spin-polarised): 74 s on 4 vCPUs (Intel Xeon Platinum 8259CL).", "r²SCAN+SOC single point with density of states (10 atoms, 128 k-points, 1,024-point k-mesh for the density of states): 74 s on 4 vCPUs (Intel Xeon 6975P-C).", "Together these used 1.8 vCPU-hours and 9 s of an H100."]}}